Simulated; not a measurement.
{"formula": "CaY12Co6", "space_group": "Im-3", "property": "magnetic moments under pressure", "method": {"name": "r²SCAN, from cells of slightly less and more volume with the shape and atoms relaxed, at 0 K", "program": "dft", "known_error": "In our tests of r²SCAN on three strongly magnetic metals, the net moment's fall with pressure was within 12% of the measured one in two of them, but three times too small in YFe₂, and in 29 crystals whose d ln m/d ln V was 1 or more, another meta-GGA found no magnetic order in half, and typically differed by a factor of two in the rest."}, "notes": ["The remaining notes are on the crystal's structure and ground state.", "r²SCAN puts the magnetic metals Cr, Fe and Co too low in energy beside many of their compounds, so one that has been made can seem unstable, most of all where that element is among its competing phases.", "r²SCAN can give a metal moments that are too large, or that the real one lacks, and can choose the wrong order."], "values": {"log_moment_slope_with_log_volume": 3.16, "hydrostatic_bulk_modulus_GPa": 40.5}, "structure": {"cell": {"a": 9.928}, "sites": [["Ca", "2a", 0, 0, 0], ["Y", "24g", 0, 0.1931, 0.3132], ["Co", "12e", 0.1099, 0, 0.5]], "relaxed_in": "r²SCAN", "starting_structure": "a calculated one from the Alexandria database"}, "ground_state": {"method": "r²SCAN", "program": "dft", "energy_above_hull_meV_per_atom": 63, "magnetic_order": "ferrimagnetic"}, "notes_on_the_results": {"notes": ["With 2% less and more volume (steps of 0.02 in ln V), and the shape and atoms relaxed, in the same magnetic order, the pressure changes by +0.84 and −0.78 GPa, which is a bulk modulus of 40.5 GPa.", "The integral of the spin density's size, which is 0.62 μB per atom, changes by −6.55% when squeezed and by +6.09% when stretched, so d ln m/d ln V is 3.16. The net moment changes by +0.034 and +0.018 μB per formula unit."]}, "run_times": {"this_property": ["r²SCAN relaxation in a fixed cell, 3 runs (19 atoms, 6×6×6 k-mesh, spin-polarised): from 69 s (3 steps) to 99 s (4 steps) on 16 vCPUs (Intel Xeon), summing to 4.1 min."]}}